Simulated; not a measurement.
{"material": "amorphous Si₃₆Hf₃₄La₃₀ oxide", "family": "amorphous high-κ oxides", "design": {"base": "Hf", "second": "Si", "second_percent": 36, "third": "La", "third_percent": 30, "fourth": null, "fourth_percent": 0, "nitrogen": 0}, "nominal_atomic_percent": {"Hf": 11.93, "La": 10.53, "O": 64.91, "Si": 12.63}, "method": "One cell of this glass, which learned potentials quenched from the melt and DFT then relaxed. One cell's values scatter about the glass's. Springs kept the hot anions from pairing. So fast a quench leaves more disorder than a real glass has, and the composition may really crystallise or unmix. VASP then calculated the cells in r²SCAN+rVV10 at one k-point, without spin. A cell counts as relaxed if no force is over 0.15 eV/Å. A learned potential proposes how the ions follow a strain or a field, and directions in which it slides are pinned. That can leave one cell's modulus a fifth too high. The moduli are Voigt's averages, an upper bound. Neighbours are counted within 1.32 times the cation's usual distance to its three nearest anions, and their means are over the cations. The mean bond length averages each kind of bond's median. The formation energy is from the elements' crystals and molecules, whose runs had their own cutoff and k-meshes, with no correction. The electrons' responses are plain r²SCAN's. The spectrum is of independent electrons on a finer mesh, with the empty bands raised by HSE06's shift. Tauc's line is fitted where α is 30,000 to 200,000 per cm, and no gap is given where it ends well below the cells' lowest transitions. The index is at 633 nm, from ε∞ in a finite field, with that spectrum's dispersion.", "check_against_measurements": {"summary": "Against measurements on dense films and bulk glasses of oxides and oxynitrides, this method's mean error, and its root-mean-square error in a change, were: density 1% low and 5% (45 cases); Young's modulus 18% low and 21% (29 cases); index 1% high and 3% (34 cases); dielectric constant κ 3% low and 37% (76 cases); Tauc gap 13% low and 23% (31 cases, and 1 with no value). Over amorphous materials of all sorts, they were 1% high and 2% for 50 bond lengths, and 1% high and 13% for 53 coordination numbers. No formation energy or thermal conductivity was compared.", "properties": {"density": {"bar": "met", "least_change_taken_as_resolved": "12%"}, "Young's modulus": {"bar": "missed, with an error in a change of 21% (23% among films), against a bar of 11% and 64% for predicting no change", "least_change_taken_as_resolved": "26%"}, "refractive index": {"bar": "missed, with an error in a change of 4.1% among films, against a bar of 3.5% and 19% for predicting no change", "least_change_taken_as_resolved": "7%"}, "dielectric constant κ": {"bar": "missed, with an error in a change of 37% (45% among films), against a bar of 15% and 90% for predicting no change", "least_change_taken_as_resolved": "57%"}, "Tauc gap": {"bar": "missed, with an error in a change of 23%, against a bar of 9% and 39% for predicting no change", "least_change_taken_as_resolved": "26%"}, "mean bond length": {"bar": "missed, with an error in a change of 2.7% among films, against a bar of 2% and 22% for predicting no change", "least_change_taken_as_resolved": "4%"}, "mean coordination number": {"bar": "missed, with an error in a change of 13% (15% among films), against a bar of 10% and 69% for predicting no change", "least_change_taken_as_resolved": "17%"}}}, "atoms_in_the_cell": {"Hf": 12, "La": 10, "O": 65, "Si": 13}, "density_g_per_cm3": 5.927, "youngs_modulus_gpa": 100.134, "mean_coordination": 5.657, "mean_bond_length_angstrom": 2.13, "formation_energy_ev_per_atom": -3.471, "bulk_modulus_gpa": 89.116, "shear_modulus_gpa": 38.14, "failures": [], "structure_from_the_learned_potential": {"cubic_cell_side_angstrom": 11.153, "positions_angstrom": {"Hf": [[7.68, 5.708, 6.823], [8.045, 11.141, 7.79], [3.338, 4.398, 2.182], [6.631, 2.722, 1.104], [10.844, 9.637, 3.751], [4.626, 6.159, 5.201], [4.61, 8.15, 2.628], [9.805, 8.263, 6.83], [6.971, 2.892, 8.603], [2.338, 8.453, 5.807], [4.969, 0.264, 6.439], [1.889, 0.84, 5.602]], "La": [[10.209, 2.573, 7.092], [0.338, 10.917, 9.412], [2.222, 7.471, 10.865], [10.454, 1.522, 1.9], [7.106, 5.64, 2.547], [4.889, 10.989, 10.938], [1.03, 5.641, 7.269], [7.474, 2.502, 4.91], [3.955, 4.011, 10.043], [7.606, 9.817, 3.354]], "O": [[2.403, 9.913, 9.491], [5.013, 10.097, 2.765], [5.853, 8.419, 9.148], [8.758, 0.858, 6.193], [3.356, 8.291, 7.692], [7.922, 7.751, 7.671], [7.208, 5.056, 8.888], [0.105, 3.934, 2.791], [5.135, 4.099, 1.262], [0.246, 8.834, 10.919], [6.375, 1.354, 7.303], [5.771, 7.016, 6.782], [3.27, 1.82, 10.441], [4.338, 6.399, 9.912], [4.785, 8.354, 0.422], [2.649, 7.764, 2.089], [10.622, 4.111, 8.81], [7.124, 10.324, 1.113], [0.825, 0.978, 7.279], [9.561, 0.035, 3.42], [7.686, 4.316, 0.211], [0.764, 6.114, 9.687], [2.188, 5.481, 3.478], [9.604, 6.215, 6.621], [5.384, 1.426, 2.197], [4.044, 8.218, 4.609], [3.044, 10.417, 6.637], [0.418, 10.35, 1.959], [4.215, 4.191, 5.505], [9.664, 10.589, 0.148], [6.83, 6.729, 10.964], [6.063, 0.43, 4.599], [0.51, 6.474, 1.785], [9.669, 9.934, 8.032], [0.63, 8.091, 6.955], [0.869, 1.919, 4.231], [9.686, 2.983, 4.616], [10.753, 4.447, 0.369], [6.779, 5.405, 5.058], [7.99, 3.706, 6.904], [5.998, 2.34, 10.283], [2.517, 2.61, 1.751], [8.65, 1.722, 8.725], [2.715, 5.215, 0.592], [6.564, 7.871, 2.949], [9.402, 8.907, 5.036], [3.635, 0.602, 4.388], [0.605, 4.072, 5.649], [6.448, 9.768, 6.878], [5.19, 3.618, 7.88], [3.09, 0.045, 1.097], [7.486, 3.272, 2.797], [1.169, 10.231, 4.986], [0.829, 1.24, 0.128], [2.782, 6.485, 5.988], [8.279, 1.458, 0.666], [3.627, 1.857, 6.603], [2.709, 4.051, 7.847], [4.617, 10.772, 8.457], [7.397, 10.875, 9.799], [9.299, 5.655, 2.385], [0.982, 7.836, 4.11], [4.694, 6.023, 3.161], [9.719, 8.702, 2.128], [9.297, 6.067, 10.123]], "Si": [[8.081, 11.086, 0.086], [2.404, 1.425, 0.613], [1.588, 6.868, 2.957], [6.378, 8.289, 7.613], [0.069, 3.359, 4.331], [10.664, 5.145, 10.036], [3.348, 9.8, 8.2], [10.678, 5.167, 1.839], [4.875, 0.431, 3.368], [10.587, 9.456, 0.99], [5.453, 7.431, 10.392], [3.884, 3.465, 6.913], [7.784, 5.542, 10.342]]}}, "structure_relaxed_by_dft": {"cubic_cell_side_angstrom": 11.141, "positions_angstrom": {"Hf": [[7.673, 5.701, 6.812], [8.024, 11.123, 7.769], [3.341, 4.399, 2.197], [6.623, 2.718, 1.1], [10.84, 9.65, 3.747], [4.604, 6.156, 5.189], [4.607, 8.139, 2.615], [9.788, 8.253, 6.81], [6.974, 2.887, 8.586], [2.336, 8.462, 5.794], [4.961, 0.265, 6.427], [1.891, 0.846, 5.595]], "La": [[10.201, 2.561, 7.087], [0.336, 10.89, 9.389], [2.219, 7.454, 10.868], [10.425, 1.535, 1.884], [7.106, 5.617, 2.563], [4.874, 10.967, 10.941], [1.027, 5.644, 7.257], [7.465, 2.498, 4.912], [3.954, 3.998, 10.039], [7.604, 9.797, 3.354]], "O": [[2.413, 9.893, 9.486], [5.009, 10.076, 2.766], [5.845, 8.412, 9.136], [8.743, 0.853, 6.172], [3.373, 8.282, 7.672], [7.905, 7.74, 7.646], [7.202, 5.058, 8.887], [0.111, 3.929, 2.793], [5.136, 4.093, 1.283], [0.248, 8.816, 10.902], [6.367, 1.355, 7.288], [5.751, 6.996, 6.77], [3.288, 1.806, 10.458], [4.335, 6.384, 9.904], [4.768, 8.349, 0.421], [2.642, 7.773, 2.089], [10.581, 4.107, 8.802], [7.115, 10.32, 1.111], [0.822, 0.969, 7.276], [9.543, 0.06, 3.402], [7.677, 4.328, 0.233], [0.773, 6.094, 9.674], [2.191, 5.492, 3.487], [9.595, 6.208, 6.592], [5.378, 1.42, 2.182], [4.033, 8.204, 4.603], [3.037, 10.413, 6.635], [0.424, 10.337, 1.957], [4.196, 4.185, 5.491], [9.659, 10.579, 0.142], [6.824, 6.74, 10.962], [6.065, 0.431, 4.585], [0.512, 6.471, 1.777], [9.648, 9.92, 8.012], [0.626, 8.085, 6.937], [0.848, 1.893, 4.22], [9.678, 3.01, 4.637], [10.742, 4.435, 0.372], [6.762, 5.384, 5.05], [7.988, 3.704, 6.91], [5.994, 2.362, 10.271], [2.513, 2.605, 1.766], [8.652, 1.701, 8.708], [2.72, 5.205, 0.601], [6.552, 7.85, 2.961], [9.39, 8.914, 5.023], [3.635, 0.603, 4.387], [0.648, 4.043, 5.651], [6.425, 9.749, 6.852], [5.199, 3.619, 7.863], [3.078, 0.032, 1.125], [7.508, 3.24, 2.787], [1.18, 10.224, 4.983], [0.829, 1.24, 0.128], [2.769, 6.485, 5.982], [8.269, 1.461, 0.639], [3.623, 1.86, 6.596], [2.715, 4.059, 7.856], [4.621, 10.773, 8.447], [7.387, 10.859, 9.772], [9.295, 5.653, 2.404], [0.968, 7.845, 4.101], [4.677, 6.014, 3.143], [9.703, 8.701, 2.132], [9.292, 6.08, 10.126]], "Si": [[8.073, 11.07, 0.072], [2.401, 1.417, 0.632], [1.582, 6.874, 2.954], [6.357, 8.273, 7.597], [0.078, 3.35, 4.332], [10.648, 5.14, 10.03], [3.358, 9.791, 8.191], [10.669, 5.162, 1.841], [4.869, 0.426, 3.359], [10.575, 9.441, 0.985], [5.445, 7.426, 10.381], [3.882, 3.464, 6.908], [7.777, 5.549, 10.341]]}}, "run_times": ["melt and quench on the learned potential PET-MAD-S 1.6 (with VASP's single points, to correct its pressure), 6 runs (97 to 102 atoms): 5,008 to 11,388 s each on 4 vCPUs (AMD EPYC, Intel Xeon).", "r²SCAN+rVV10 relaxation in VASP, 6 runs (97 to 102 atoms): 470 to 3,718 s each on 16 vCPUs (AMD EPYC, Intel Xeon).", "r²SCAN response to a field in VASP, 4 runs (97 to 102 atoms): 2,946 to 3,666 s each on 16 vCPUs (AMD EPYC).", "r²SCAN+rVV10 force constants in VASP, 4 runs (97 to 102 atoms): 942 to 1,214 s each on 16 vCPUs (AMD EPYC, Intel Xeon).", "r²SCAN+rVV10 elastic constants in VASP, 6 runs (97 to 102 atoms): 1,270 to 5,082 s each on 16 vCPUs (AMD EPYC, Intel Xeon).", "HSE06 levels in VASP, 4 runs (97 to 102 atoms): 301 to 557 s each on 16 vCPUs (AMD EPYC).", "r²SCAN optical spectrum in VASP, 4 runs (97 to 102 atoms): 803 to 1,188 s each on 16 vCPUs (AMD EPYC, Intel Xeon)."]}